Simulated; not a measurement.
{"material": "amorphous Al₀.₈P₀.₂O₁.₇ on Si", "family": "amorphous insulators on silicon, germanium and other cubic channels", "design": {"channel": "Si", "host": "Al", "guest": "P", "share": 0.2, "nitrogen": 0}, "what": "one periodic stack of amorphous Al₀.₈P₀.₂O₁.₇ and Si(001), with two interfaces", "formula": "Al40O101P10Si88", "method": "A stack is periodic, with two abrupt interfaces on Si(001), and has no native oxide, interlayer, hydrogen or fixed charge. The insulator has just enough extra anions to take the electrons of the faces' cut bonds. The insulator was melted and quenched between the faces by the learned potential PET-MAD, with every mass set to 25 u, under restraints that keep the channel whole, its back bonds free of anions, the anions apart and the film unpolarised. Then r²SCAN relaxed it for up to about eight steps at one k-point, with the channel's inner planes held, and lined up the two sides by the potentials at their atoms. The insulator's edges are medians over 6 cells of the glass alone, which PET-MAD quenched and r²SCAN relaxed. They are from PBE0 with 1/ε∞ of exact exchange, in one snapshot of PET-MAD's zero-point and 300 K vibrations. The channel's edges are HSE06's at r²SCAN's lattice, with the valence edge raised as spin–orbit coupling raises r²SCAN's. The code is our DFT code, but for the channel's lattice and spin–orbit shift and the glass's ε∞, which are VASP's.", "check_against_measurements": {"summary": "This method failed its check, against internal photoemission from one group on 12 channels and photoemission from seven groups on silicon. Between channels, a change in the insulator's conduction edge over the channel's valence edge was 0.68 eV off (root mean square), where 0.5 was allowed and predicting no change gives 0.70. A change of insulator was 0.69 eV off for electrons, against 0.64, and 0.87 for holes, against 0.92. Without silica, both were about twice as far off as predicting no change. Against internal photoemission, the conduction edges of insulators other than silica lay 0.5 eV too low on silicon, on average, and 0.5 eV too high on germanium. Barriers for holes were 0.7 eV too high on average, and Al₂O₃'s and HfO₂'s on silicon 0.9 to 2.3 eV too high. Nine of the alloy channels weren't compared, SiGe among them. The channel's gap, which the barrier for electrons subtracts, is unchecked, as are the density, the permittivity and the bonds.", "properties": {}}, "caveats": ["The potential feels no long-range field, and it sets where the ions near the interface end up, and so the interface's dipole. Melting eight pairs again in r²SCAN moved their mean barriers by up to 0.7 eV, and the standard errors leave that out.", "A stack has a gap if r²SCAN gives it over 0.3 eV at its one k-point. The others are averaged in, and the mean is unsound if they are the majority.", "By our own rule, a cell is partly crystallised if its cations' strongest Bragg peak is over half a perfect crystal's. Glassy ones have 0.15 to 0.4 of it, and some lie between.", "The hybrid's gaps of these glasses can miss those of real films by about 2 eV either way. Silica's is 9.9 eV against a measured 8.9 (Afanas'ev and Stesmans, 2000)."], "why_null": "On silicon, melts by this potential put the conduction edges of Al₂O₃, AlN and ZrO₂ 0.9 to 1.7 eV below those from internal photoemission, so such melts' barriers are left null where the cations are mostly Al or mostly Zr.", "against_photoemission": "This very pair wasn't compared. In the check's Al₂O₃ on Si, the insulator's conduction edge over the channel's valence edge is 1.37 eV below the median of 4 series of measurements (whose values span 0.6 eV), and the barrier for holes is 1.87 eV above the median of 6 series of measurements (whose values span 1.0 eV). This design may miss by another amount.", "this_stack": {"electron_barrier_ev": null, "hole_barrier_ev": null, "r2scan_gap_at_one_k_point_ev": 0.022}, "mean_of_all_stacks": {"electron_barrier_ev": null, "hole_barrier_ev": null, "percent_with_a_gap": 30.0}, "partly_crystallised": false, "strongest_bragg_peak_of_the_cations": 0.162, "mean_atom_of_the_channel_faces": {"bonds_to_insulator_anions": 2.0, "bonds_to_insulator_cations": 0.0, "bonds_along_the_face": 0.0, "share_with_under_four_bonds": 0.0}, "largest_force_left_ev_angstrom": 0.112, "quench_ps": 13.8, "structure_from_learned_potential": {"lattice_angstrom": [[10.88, 0.0, 0.0], [0.0, 10.88, 0.0], [0.0, 0.0, 31.318]], "sites_fractional": [["Si", 0.964, 0.9942, 0.4468], ["Si", 0.2788, 0.2698, 0.4275], ["Si", 0.9986, 0.5044, 0.4213], ["Si", 0.2049, 0.7032, 0.4338], ["Si", 0.493, 0.0457, 0.4329], ["Si", 0.8026, 0.2932, 0.4304], ["Si", 0.482, 0.4777, 0.4311], ["Si", 0.7572, 0.7799, 0.4405], ["Si", 0.1307, 0.3741, 0.3861], ["Si", 0.3762, 0.1361, 0.3812], ["Si", 0.1163, 0.881, 0.4002], ["Si", 0.3692, 0.623, 0.3911], ["Si", 0.6337, 0.3781, 0.3903], ["Si", 0.883, 0.1272, 0.3923], ["Si", 0.6176, 0.8895, 0.3966], ["Si", 0.8609, 0.6394, 0.3907], ["Si", 0.0025, 0.247, 0.3463], ["Si", 0.2436, 0.9943, 0.3493], ["Si", 0.0002, 0.7583, 0.3497], ["Si", 0.2539, 0.5016, 0.3449], ["Si", 0.5112, 0.2577, 0.3444], ["Si", 0.7489, 0.0038, 0.3497], ["Si", 0.4989, 0.7553, 0.3506], ["Si", 0.7501, 0.5058, 0.3466], ["Si", 0.125, 0.125, 0.304], ["Si", 0.375, 0.375, 0.304], ["Si", 0.125, 0.625, 0.304], ["Si", 0.375, 0.875, 0.304], ["Si", 0.625, 0.125, 0.304], ["Si", 0.875, 0.375, 0.304], ["Si", 0.625, 0.625, 0.304], ["Si", 0.875, 0.875, 0.304], ["Si", 0.0, 0.0, 0.2605], ["Si", 0.25, 0.25, 0.2605], ["Si", 0.0, 0.5, 0.2605], ["Si", 0.25, 0.75, 0.2605], ["Si", 0.5, 0.0, 0.2605], ["Si", 0.75, 0.25, 0.2605], ["Si", 0.5, 0.5, 0.2605], ["Si", 0.75, 0.75, 0.2605], ["Si", 0.125, 0.375, 0.2171], ["Si", 0.375, 0.125, 0.2171], ["Si", 0.125, 0.875, 0.2171], ["Si", 0.375, 0.625, 0.2171], ["Si", 0.625, 0.375, 0.2171], ["Si", 0.875, 0.125, 0.2171], ["Si", 0.625, 0.875, 0.2171], ["Si", 0.875, 0.625, 0.2171], ["Si", 0.0, 0.25, 0.1737], ["Si", 0.25, 0.0, 0.1737], ["Si", 0.0, 0.75, 0.1737], ["Si", 0.25, 0.5, 0.1737], ["Si", 0.5, 0.25, 0.1737], ["Si", 0.75, 0.0, 0.1737], ["Si", 0.5, 0.75, 0.1737], ["Si", 0.75, 0.5, 0.1737], ["Si", 0.125, 0.125, 0.1303], ["Si", 0.375, 0.375, 0.1303], ["Si", 0.125, 0.625, 0.1303], ["Si", 0.375, 0.875, 0.1303], ["Si", 0.625, 0.125, 0.1303], ["Si", 0.875, 0.375, 0.1303], ["Si", 0.625, 0.625, 0.1303], ["Si", 0.875, 0.875, 0.1303], ["Si", 0.0117, 0.9891, 0.0842], ["Si", 0.2456, 0.2517, 0.0872], ["Si", 0.0028, 0.4961, 0.0855], ["Si", 0.2532, 0.7501, 0.0844], ["Si", 0.5035, 0.9985, 0.0846], ["Si", 0.7547, 0.2447, 0.0853], ["Si", 0.5067, 0.4973, 0.0867], ["Si", 0.7503, 0.7516, 0.087], ["Si", 0.1231, 0.3696, 0.0396], ["Si", 0.3751, 0.1318, 0.0453], ["Si", 0.1416, 0.8681, 0.0335], ["Si", 0.3855, 0.6268, 0.0436], ["Si", 0.6339, 0.3737, 0.0421], ["Si", 0.8847, 0.1168, 0.0433], ["Si", 0.6316, 0.8733, 0.0398], ["Si", 0.8795, 0.6278, 0.0451], ["Si", 0.0198, 0.2133, 0.9946], ["Si", 0.2539, 0.0329, 0.9922], ["Si", 0.9868, 0.7496, 0.9937], ["Si", 0.2742, 0.4864, 0.0028], ["Si", 0.4784, 0.2769, 0.0019], ["Si", 0.7885, 0.9725, 0.9982], ["Si", 0.529, 0.725, 0.9955], ["Si", 0.7425, 0.5206, 0.0005], ["O", 0.7698, 0.7417, 0.9192], ["O", 0.3772, 0.595, 0.5312], ["Al", 0.4488, 0.8593, 0.5871], ["Al", 0.1937, 0.4828, 0.6863], ["Al", 0.4334, 0.5538, 0.584], ["O", 0.4088, 0.8232, 0.5316], ["O", 0.1931, 0.1669, 0.6182], ["Al", 0.6516, 0.9903, 0.5703], ["O", 0.7454, 0.3083, 0.7187], ["Al", 0.1472, 0.0795, 0.6626], ["P", 0.0035, 0.1622, 0.7443], ["O", 0.1119, 0.4298, 0.64], ["O", 0.3916, 0.003, 0.4684], ["O", 0.7003, 0.7478, 0.486], ["Al", 0.8721, 0.596, 0.9179], ["O", 0.7514, 0.2528, 0.8881], ["O", 0.2055, 0.6358, 0.6557], ["O", 0.1037, 0.7051, 0.8044], ["O", 0.0272, 0.9448, 0.5728], ["Al", 0.1902, 0.679, 0.76], ["O", 0.6115, 0.5824, 0.559], ["Al", 0.6341, 0.2181, 0.8551], ["Al", 0.3518, 0.0977, 0.5909], ["P", 0.884, 0.3037, 0.7114], ["O", 0.1334, 0.1201, 0.9832], ["O", 0.2112, 0.5662, 0.9663], ["Al", 0.6188, 0.0354, 0.7635], ["O", 0.5062, 0.7686, 0.9473], ["P", 0.6385, 0.2057, 0.4979], ["O", 0.5633, 0.1655, 0.4574], ["O", 0.9398, 0.6883, 0.6846], ["O", 0.3713, 0.3513, 0.8372], ["O", 0.512, 0.5011, 0.7635], ["O", 0.0352, 0.0836, 0.7055], ["O", 0.2747, 0.9242, 0.7656], ["O", 0.1844, 0.9723, 0.4996], ["O", 0.048, 0.7445, 0.6118], ["O", 0.3451, 0.658, 0.7729], ["O", 0.9373, 0.7098, 0.8557], ["O", 0.6406, 0.8882, 0.8802], ["O", 0.5594, 0.5294, 0.4703], ["Al", 0.4802, 0.3774, 0.7951], ["O", 0.1389, 0.9175, 0.6552], ["Al", 0.3625, 0.6987, 0.6625], ["O", 0.2745, 0.4832, 0.8922], ["O", 0.508, 0.0206, 0.5952], ["O", 0.837, 0.6974, 0.565], ["Al", 0.1467, 0.5786, 0.9158], ["O", 0.7537, 0.0154, 0.95], ["O", 0.3805, 0.8438, 0.6803], ["Al", 0.2471, 0.3278, 0.624], ["O", 0.3774, 0.3836, 0.9874], ["O", 0.4182, 0.9421, 0.828], ["P", 0.3537, 0.0097, 0.7922], ["O", 0.9547, 0.0594, 0.4923], ["O", 0.942, 0.459, 0.8116], ["P", 0.4516, 0.6151, 0.745], ["P", 0.3665, 0.3812, 0.8882], ["Al", 0.6847, 0.7617, 0.7632], ["O", 0.6484, 0.1112, 0.8127], ["O", 0.6091, 0.3639, 0.8281], ["O", 0.8072, 0.4464, 0.5981], ["O", 0.8117, 0.4937, 0.9568], ["O", 0.1589, 0.782, 0.7189], ["Al", 0.2558, 0.2701, 0.8032], ["O", 0.3004, 0.9391, 0.5946], ["O", 0.522, 0.114, 0.8777], ["O", 0.97, 0.0865, 0.7839], ["Al", 0.156, 0.8649, 0.5919], ["O", 0.8301, 0.8446, 0.6407], ["O", 0.272, 0.7313, 0.4788], ["Al", 0.0815, 0.7591, 0.6689], ["O", 0.6266, 0.6115, 0.9905], ["O", 0.397, 0.2517, 0.6062], ["Al", 0.1411, 0.5572, 0.6022], ["Al", 0.8747, 0.1733, 0.906], ["O", 0.9106, 0.3932, 0.4408], ["Al", 0.9074, 0.8323, 0.5906], ["Al", 0.683, 0.5416, 0.6134], ["Al", 0.8516, 0.5886, 0.8268], ["O", 0.2834, 0.3439, 0.6815], ["O", 0.507, 0.2466, 0.686], ["O", 0.3326, 0.0257, 0.9485], ["Al", 0.6607, 0.1964, 0.689], ["O", 0.2352, 0.178, 0.4665], ["O", 0.3696, 0.2961, 0.7624], ["Al", 0.0183, 0.3765, 0.8559], ["O", 0.1441, 0.3754, 0.8184], ["Al", 0.3615, 0.2252, 0.7108], ["Al", 0.6917, 0.7256, 0.5408], ["Al", 0.4278, 0.1352, 0.9232], ["Al", 0.833, 0.2873, 0.6128], ["O", 0.6799, 0.2413, 0.6328], ["Al", 0.8914, 0.5371, 0.5554], ["O", 0.2791, 0.085, 0.6971], ["O", 0.0981, 0.5992, 0.4448], ["O", 0.2097, 0.7339, 0.5571], ["O", 0.8946, 0.1964, 0.574], ["O", 0.8952, 0.8688, 0.9857], ["P", 0.2818, 0.0642, 0.4951], ["O", 0.7262, 0.6429, 0.6538], ["O", 0.7652, 0.239, 0.4785], ["O", 0.3977, 0.5808, 0.7001], ["O", 0.8779, 0.0158, 0.881], ["O", 0.1086, 0.2558, 0.7546], ["O", 0.6096, 0.8331, 0.57], ["O", 0.3247, 0.2582, 0.9065], ["O", 0.2681, 0.1114, 0.8107], ["P", 0.3169, 0.7207, 0.5255], ["O", 0.5404, 0.4623, 0.6201], ["O", 0.6387, 0.8958, 0.7898], ["O", 0.801, 0.5012, 0.5115], ["Al", 0.5255, 0.3047, 0.6325], ["O", 0.9466, 0.2312, 0.951], ["O", 0.9077, 0.2726, 0.6642], ["P", 0.8123, 0.7427, 0.6742], ["O", 0.8701, 0.8771, 0.4456], ["O", 0.0184, 0.4899, 0.8966], ["O", 0.7826, 0.526, 0.8732], ["O", 0.5001, 0.4076, 0.9], ["O", 0.9472, 0.4195, 0.7261], ["O", 0.0448, 0.5244, 0.5603], ["O", 0.6828, 0.0644, 0.7153], ["O", 0.6452, 0.0976, 0.5271], ["O", 0.3373, 0.1242, 0.5343], ["Al", 0.9893, 0.0513, 0.841], ["O", 0.3769, 0.3737, 0.4438], ["P", 0.0684, 0.7623, 0.8476], ["Al", 0.7817, 0.9058, 0.9089], ["O", 0.7569, 0.798, 0.7138], ["Al", 0.2659, 0.9135, 0.7086], ["O", 0.9996, 0.6752, 0.9482], ["O", 0.5615, 0.6293, 0.8685], ["O", 0.5236, 0.2004, 0.9615], ["O", 0.7655, 0.6517, 0.7885], ["O", 0.5464, 0.7126, 0.7387], ["Al", 0.6052, 0.7403, 0.9037], ["Al", 0.0541, 0.4246, 0.7713], ["O", 0.1524, 0.5255, 0.7399], ["O", 0.808, 0.9566, 0.5648], ["O", 0.5902, 0.3223, 0.5188], ["O", 0.4523, 0.0666, 0.7614], ["Al", 0.6468, 0.4793, 0.513], ["O", 0.2937, 0.4747, 0.5968], ["O", 0.1553, 0.7161, 0.8821], ["Al", 0.6241, 0.485, 0.8704], ["Al", 0.9304, 0.0591, 0.5488], ["Al", 0.5727, 0.9806, 0.8423], ["O", 0.9945, 0.2098, 0.8629], ["O", 0.0664, 0.904, 0.8427], ["O", 0.4293, 0.7009, 0.6112]]}, "structure_after_r2scan": {"lattice_angstrom": [[10.88, 0.0, 0.0], [0.0, 10.88, 0.0], [0.0, 0.0, 31.318]], "sites_fractional": [["Si", 0.961, 0.9909, 0.4476], ["Si", 0.2755, 0.2674, 0.4294], ["Si", 0.9939, 0.5011, 0.4225], ["Si", 0.1987, 0.6979, 0.4362], ["Si", 0.4882, 0.043, 0.4338], ["Si", 0.7995, 0.2917, 0.4315], ["Si", 0.4775, 0.4734, 0.4333], ["Si", 0.7558, 0.7773, 0.4413], ["Si", 0.1281, 0.3711, 0.3874], ["Si", 0.3724, 0.1348, 0.3821], ["Si", 0.1142, 0.8772, 0.401], ["Si", 0.3659, 0.6213, 0.3932], ["Si", 0.6301, 0.3771, 0.3912], ["Si", 0.88, 0.1254, 0.3928], ["Si", 0.6152, 0.8882, 0.3978], ["Si", 0.8578, 0.6376, 0.3911], ["Si", 0.001, 0.2452, 0.3468], ["Si", 0.2417, 0.9923, 0.3495], ["Si", 0.9981, 0.7557, 0.3501], ["Si", 0.252, 0.4994, 0.3462], ["Si", 0.5089, 0.2557, 0.3452], ["Si", 0.7467, 0.0019, 0.3502], ["Si", 0.4966, 0.7532, 0.3515], ["Si", 0.7482, 0.5035, 0.347], ["Si", 0.125, 0.125, 0.304], ["Si", 0.375, 0.375, 0.304], ["Si", 0.125, 0.625, 0.304], ["Si", 0.375, 0.875, 0.304], ["Si", 0.625, 0.125, 0.304], ["Si", 0.875, 0.375, 0.304], ["Si", 0.625, 0.625, 0.304], ["Si", 0.875, 0.875, 0.304], ["Si", 0.0, 0.0, 0.2605], ["Si", 0.25, 0.25, 0.2605], ["Si", 0.0, 0.5, 0.2605], ["Si", 0.25, 0.75, 0.2605], ["Si", 0.5, 0.0, 0.2605], ["Si", 0.75, 0.25, 0.2605], ["Si", 0.5, 0.5, 0.2605], ["Si", 0.75, 0.75, 0.2605], ["Si", 0.125, 0.375, 0.2171], ["Si", 0.375, 0.125, 0.2171], ["Si", 0.125, 0.875, 0.2171], ["Si", 0.375, 0.625, 0.2171], ["Si", 0.625, 0.375, 0.2171], ["Si", 0.875, 0.125, 0.2171], ["Si", 0.625, 0.875, 0.2171], ["Si", 0.875, 0.625, 0.2171], ["Si", 0.0, 0.25, 0.1737], ["Si", 0.25, 0.0, 0.1737], ["Si", 0.0, 0.75, 0.1737], ["Si", 0.25, 0.5, 0.1737], ["Si", 0.5, 0.25, 0.1737], ["Si", 0.75, 0.0, 0.1737], ["Si", 0.5, 0.75, 0.1737], ["Si", 0.75, 0.5, 0.1737], ["Si", 0.125, 0.125, 0.1303], ["Si", 0.375, 0.375, 0.1303], ["Si", 0.125, 0.625, 0.1303], ["Si", 0.375, 0.875, 0.1303], ["Si", 0.625, 0.125, 0.1303], ["Si", 0.875, 0.375, 0.1303], ["Si", 0.625, 0.625, 0.1303], ["Si", 0.875, 0.875, 0.1303], ["Si", 0.0109, 0.989, 0.0846], ["Si", 0.2441, 0.2525, 0.0875], ["Si", 0.0026, 0.4957, 0.0864], ["Si", 0.2519, 0.7505, 0.0852], ["Si", 0.5016, 0.9999, 0.0859], ["Si", 0.7536, 0.2448, 0.0862], ["Si", 0.5057, 0.4971, 0.087], ["Si", 0.7494, 0.7513, 0.0876], ["Si", 0.1182, 0.3689, 0.0403], ["Si", 0.3731, 0.1304, 0.0467], ["Si", 0.139, 0.8674, 0.0344], ["Si", 0.3813, 0.6262, 0.0451], ["Si", 0.6319, 0.3718, 0.0429], ["Si", 0.8798, 0.1156, 0.0447], ["Si", 0.6264, 0.8739, 0.0421], ["Si", 0.8791, 0.6259, 0.0468], ["Si", 0.0143, 0.2123, 0.9969], ["Si", 0.2494, 0.0322, 0.9949], ["Si", 0.9827, 0.7486, 0.9959], ["Si", 0.2684, 0.4871, 0.0044], ["Si", 0.4734, 0.2772, 0.0035], ["Si", 0.7826, 0.9693, 0.0008], ["Si", 0.5255, 0.7252, 0.9987], ["Si", 0.7402, 0.5211, 0.0028], ["O", 0.762, 0.7441, 0.921], ["O", 0.3724, 0.5905, 0.5335], ["Al", 0.4458, 0.8555, 0.5875], ["Al", 0.2029, 0.4862, 0.688], ["Al", 0.4343, 0.5507, 0.5857], ["O", 0.3989, 0.819, 0.5333], ["O", 0.1879, 0.1669, 0.6198], ["Al", 0.6473, 0.9841, 0.5694], ["O", 0.7411, 0.3, 0.7204], ["Al", 0.1438, 0.0796, 0.6639], ["P", 0.9977, 0.1617, 0.7452], ["O", 0.1152, 0.4306, 0.6429], ["O", 0.3881, 0.998, 0.4697], ["O", 0.698, 0.7407, 0.4865], ["Al", 0.8641, 0.5986, 0.9184], ["O", 0.7404, 0.2528, 0.8904], ["O", 0.2007, 0.6399, 0.6552], ["O", 0.0906, 0.7059, 0.8053], ["O", 0.023, 0.9469, 0.5748], ["Al", 0.1803, 0.6778, 0.7615], ["O", 0.607, 0.5764, 0.561], ["Al", 0.6257, 0.2156, 0.8566], ["Al", 0.3509, 0.0937, 0.5918], ["P", 0.8789, 0.301, 0.7122], ["O", 0.13, 0.121, 0.9872], ["O", 0.2045, 0.5657, 0.9677], ["Al", 0.6092, 0.0322, 0.7652], ["O", 0.5025, 0.7675, 0.9506], ["P", 0.634, 0.2012, 0.4985], ["O", 0.5559, 0.1645, 0.4586], ["O", 0.9317, 0.6932, 0.6873], ["O", 0.358, 0.3481, 0.8387], ["O", 0.4954, 0.4967, 0.7655], ["O", 0.0322, 0.0816, 0.7073], ["O", 0.2628, 0.9248, 0.7668], ["O", 0.1824, 0.9703, 0.5032], ["O", 0.0375, 0.7522, 0.6142], ["O", 0.3347, 0.6582, 0.7759], ["O", 0.9264, 0.7079, 0.8576], ["O", 0.6289, 0.8898, 0.8823], ["O", 0.5534, 0.5223, 0.4733], ["Al", 0.4679, 0.3718, 0.797], ["O", 0.1376, 0.9175, 0.6588], ["Al", 0.3568, 0.701, 0.6635], ["O", 0.2609, 0.4815, 0.8935], ["O", 0.5061, 0.0149, 0.5961], ["O", 0.8317, 0.6941, 0.5675], ["Al", 0.1361, 0.5805, 0.9175], ["O", 0.7446, 0.0107, 0.9531], ["O", 0.3767, 0.8417, 0.6843], ["Al", 0.2452, 0.325, 0.6261], ["O", 0.373, 0.3848, 0.9905], ["O", 0.4038, 0.9421, 0.8302], ["P", 0.3416, 0.0095, 0.7937], ["O", 0.952, 0.0575, 0.493], ["O", 0.9326, 0.4623, 0.8127], ["P", 0.4371, 0.6113, 0.747], ["P", 0.3539, 0.3803, 0.8891], ["Al", 0.6703, 0.7594, 0.7636], ["O", 0.6404, 0.107, 0.8146], ["O", 0.5971, 0.3619, 0.8301], ["O", 0.8047, 0.4441, 0.6005], ["O", 0.8052, 0.4977, 0.9582], ["O", 0.1517, 0.7784, 0.7203], ["Al", 0.2409, 0.2685, 0.8026], ["O", 0.2968, 0.9359, 0.597], ["O", 0.5116, 0.1139, 0.8791], ["O", 0.9599, 0.0885, 0.785], ["Al", 0.1506, 0.8643, 0.5931], ["O", 0.8184, 0.8449, 0.642], ["O", 0.253, 0.7252, 0.4836], ["Al", 0.0744, 0.7584, 0.6701], ["O", 0.6246, 0.6135, 0.9961], ["O", 0.395, 0.2459, 0.6088], ["Al", 0.1449, 0.5532, 0.6034], ["Al", 0.8676, 0.1769, 0.9071], ["O", 0.9056, 0.3923, 0.4434], ["Al", 0.9006, 0.8331, 0.5923], ["Al", 0.6804, 0.5389, 0.6151], ["Al", 0.839, 0.5889, 0.8279], ["O", 0.2843, 0.3418, 0.6833], ["O", 0.5049, 0.2422, 0.6882], ["O", 0.3261, 0.0252, 0.9509], ["Al", 0.6571, 0.1891, 0.6901], ["O", 0.2326, 0.175, 0.4686], ["O", 0.3601, 0.2914, 0.764], ["Al", 0.0088, 0.3802, 0.8567], ["O", 0.1337, 0.3772, 0.8194], ["Al", 0.3584, 0.2214, 0.7121], ["Al", 0.689, 0.7184, 0.541], ["Al", 0.4183, 0.136, 0.9247], ["Al", 0.8286, 0.2843, 0.6137], ["O", 0.677, 0.2372, 0.6346], ["Al", 0.8893, 0.5349, 0.5578], ["O", 0.2741, 0.0845, 0.6989], ["O", 0.0913, 0.5948, 0.4472], ["O", 0.2076, 0.7244, 0.5631], ["O", 0.8901, 0.1929, 0.5754], ["O", 0.8896, 0.8663, 0.9904], ["P", 0.2798, 0.0612, 0.4966], ["O", 0.7215, 0.6392, 0.656], ["O", 0.7605, 0.2357, 0.4793], ["O", 0.3766, 0.578, 0.7023], ["O", 0.8681, 0.0187, 0.8829], ["O", 0.1026, 0.2543, 0.757], ["O", 0.605, 0.8277, 0.569], ["O", 0.3139, 0.2588, 0.9093], ["O", 0.2559, 0.1108, 0.8124], ["P", 0.3091, 0.7144, 0.5284], ["O", 0.5388, 0.4592, 0.6231], ["O", 0.6222, 0.8914, 0.7913], ["O", 0.7971, 0.4989, 0.5146], ["Al", 0.5229, 0.3012, 0.6346], ["O", 0.9408, 0.2276, 0.9529], ["O", 0.904, 0.272, 0.6652], ["P", 0.8035, 0.7432, 0.6756], ["O", 0.8703, 0.8711, 0.4494], ["O", 0.0079, 0.4917, 0.8981], ["O", 0.7712, 0.5262, 0.8744], ["O", 0.4868, 0.4099, 0.9013], ["O", 0.9375, 0.4175, 0.7283], ["O", 0.0422, 0.5227, 0.5635], ["O", 0.6762, 0.0586, 0.7176], ["O", 0.6422, 0.0908, 0.5266], ["O", 0.3382, 0.1208, 0.5356], ["Al", 0.9775, 0.0529, 0.8419], ["O", 0.3726, 0.3705, 0.447], ["P", 0.0566, 0.7622, 0.8486], ["Al", 0.7705, 0.9085, 0.9101], ["O", 0.7442, 0.7965, 0.715], ["Al", 0.2562, 0.9119, 0.7094], ["O", 0.9938, 0.6766, 0.9498], ["O", 0.5506, 0.6299, 0.8711], ["O", 0.5155, 0.2011, 0.9626], ["O", 0.7516, 0.6526, 0.7903], ["O", 0.5349, 0.7044, 0.7389], ["Al", 0.5969, 0.7413, 0.9055], ["Al", 0.0449, 0.4276, 0.7721], ["O", 0.1461, 0.5246, 0.7411], ["O", 0.8044, 0.9541, 0.5659], ["O", 0.5887, 0.3157, 0.5217], ["O", 0.4431, 0.066, 0.764], ["Al", 0.6439, 0.4722, 0.5148], ["O", 0.296, 0.4714, 0.5995], ["O", 0.1447, 0.7172, 0.883], ["Al", 0.6121, 0.4853, 0.8717], ["Al", 0.9266, 0.0573, 0.5492], ["Al", 0.5594, 0.9785, 0.8436], ["O", 0.9845, 0.2125, 0.8641], ["O", 0.0524, 0.9039, 0.8445], ["O", 0.4302, 0.6986, 0.6134]]}, "definitions": "The barrier for holes is the channel's valence edge less the insulator's, and that for electrons is the insulator's conduction edge less the channel's. By our own rule, the glass's valence edge passes over one filled level for every 20 anions, which in oxides usually puts it 0.2 to 0.7 eV under the highest, and with nitrogen can put it further. Its conduction edge passes over up to as many empty levels that are spread over fewer than ten atoms.", "run_times": ["r²SCAN and HSE06 on the channel's crystal in our DFT code (8 atoms): 26 s on 16 vCPUs (Intel Xeon).", "melt, quench and vibrations of the glass with PET-MAD, 6 runs (119 atoms): 1,137 to 1,260 s each on 4 vCPUs (Intel Xeon).", "r²SCAN relaxation of the glass in our DFT code, 6 runs (119 atoms): 108 to 383 s each on 16 vCPUs (AMD EPYC, Intel Xeon).", "levels of the glass in our DFT code, once with HSE06 and twice with dielectric-dependent PBE0, 6 runs (119 atoms): 293 to 445 s each on 16 vCPUs (AMD EPYC).", "melt and quench of the insulator on the channel with PET-MAD, 10 runs (239 atoms): 562 to 1,714 s each on 16 vCPUs (AMD EPYC, Intel Xeon).", "r²SCAN relaxation of the stack in our DFT code, 10 runs (239 atoms): 91 to 303 s each on 16 vCPUs (AMD EPYC, Intel Xeon)."]}